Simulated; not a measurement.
{"formula": "SrPd8Ga4", "space_group": "I4/mmm", "property": "orbital make-up of the electronic states", "method": {"name": "r²SCAN, with Löwdin's projections of the states", "program": "our DFT code", "known_error": "In our tests on 61 crystals, our DFT code and VASP agreed within 0.05 eV on a centre and 1 point on a share nine times in ten, but another choice of orbitals often changes a share by 10 to 60% of itself, and typically moves a centre by 0.1 eV, or by 0.3 for an early metal's d and 0.7 for a metal's p."}, "notes": ["Our DFT code projects the states on free atoms' orbitals, made orthogonal by Löwdin's method, and our own script averages over energy, so counts and shares are approximate.", "A shell's centre is the mean energy of the middle 80% of its filled states, over all its element's atoms, and its marks are the means around their 10% and 90% points. Its count includes its share of the bonds, so a formally empty shell has one too.", "Energies are from the Fermi level, and states are counted down to −12 eV, or −17 for Ga 4s and Ga 4p. A shell may have gaps between its marks, so its centre is a mean and needn't be a level. Weight in a distant band can pull a mark far out, and the centre too.", "Densities of states are of both spins, and are converged to about 5%, except beside narrow peaks and in dips. Those at the Fermi level are averaged over about 0.1 eV, so beside a steep edge they take in its tail.", "The rest of the states lies in shells that aren't named, such as most elements' outer s, or in no orbital, as between the atoms. Most metals' empty p shells aren't projected on, so their neighbours' counts and shares take in part of that weight.", "The empty d shell of Sr is projected on for the shares, and not for the counts.", "The d shell of Sr is wide enough to take in part of the neighbours' states, so its weight at the Fermi level can be too high."], "structure": {"cell": {"a": 8.851, "c": 5.338}, "sites": [["Sr", "2a", 0, 0, 0], ["Pd", "8i", 0.3423, 0, 0], ["Pd", "8j", 0.2745, 0.5, 0], ["Ga", "8f", 0.25, 0.25, 0.25]], "relaxed_in": "r²SCAN", "starting_structure": "a calculated one from the Alexandria database"}, "values": {"filled_shells": {"Pd 4d": {"electrons_per_atom": 9.4, "centre_eV": -2.98, "lower_mark_eV": -4.6, "upper_mark_eV": -1.4}, "Ga 4s": {"electrons_per_atom": 1.1, "centre_eV": -7.3, "lower_mark_eV": -9.5, "upper_mark_eV": -2.1}, "Ga 4p": {"electrons_per_atom": 2.2, "centre_eV": -3.87, "lower_mark_eV": -7.3, "upper_mark_eV": -0.7}}, "states_at_the_fermi_level_per_eV_per_atom": 0.32, "mean_states_per_eV_per_atom_in_ranges_from_the_fermi_level": {"−1.5 to 0 eV": 0.59, "−0.3 to 0 eV": 0.32, "0 to 0.3 eV": 0.34, "0 to 1.5 eV": 0.36}, "shares_at_the_fermi_level_percent": {"Pd 4d": 43, "Ga 4p": 34, "Sr 4d": 5, "Ga 4s": 4, "the rest": 14}, "states_at_the_fermi_level_per_eV_per_atom_of_its_element": {"Sr 4d": 0.2, "Pd 4d": 0.22, "Ga 4s": 0.043, "Ga 4p": 0.35}}, "ground_state": {"method": "r²SCAN", "program": "our DFT code", "energy_above_hull_meV_per_atom": 76, "magnetic_order": "none"}, "notes_on_the_results": {"notes": ["Within 1.5 eV of the Fermi level the density of states, per eV and atom and averaged over about 0.1 eV, is highest (1.35) at the lower end of that range. Within 1.5 eV of the Fermi level it is lowest (0.32) at the Fermi level."]}, "run_times": {"this_property": ["Our DFT code, r²SCAN single point with density of states, 2 runs (13 atoms, 8×8×8 k-mesh, 15×15×15 k-mesh for the density of states): 53 to 56 s each on 16 vCPUs (Intel Xeon).", "Of these, the runs added for the analysis of the shells (methods run: r²SCAN) used 14 vCPU-minutes.", "Of these, the runs added for the analysis of the Fermi level (methods run: r²SCAN) used 15 vCPU-minutes.", "A calculation may also rest on runs that weren't added for it."]}}